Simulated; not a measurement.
{"material": "amorphous Sn₇₇Zn₁₃W₁₀ oxide", "family": "amorphous oxide semiconductors", "design": {"base": "Sn", "second": "Zn", "second_percent": 13, "third": "W", "third_percent": 10, "fourth": null, "fourth_percent": 0}, "nominal_atomic_percent": {"O": 66.33, "Sn": 25.93, "W": 3.37, "Zn": 4.38}, "method": "One cell of this glass, which learned potentials quenched from the melt and DFT then relaxed. One cell's values scatter about the glass's. Springs kept the hot anions from pairing. So fast a quench leaves more disorder than a real glass has, and the composition may really crystallise or unmix. VASP then calculated the cells in r²SCAN+rVV10 at one k-point, without spin. A cell counts as relaxed if no force is over 0.15 eV/Å. A learned potential proposes how the ions follow a strain or a field, and directions in which it slides are pinned. That can leave one cell's modulus a fifth too high. The moduli are Voigt's averages, an upper bound. Neighbours are counted within 1.32 times the cation's usual distance to its three nearest anions, and their means are over the cations. The mean bond length averages each kind of bond's median. The formation energy is from the elements' crystals and molecules, whose runs had their own cutoff and k-meshes, with no correction. The electrons' responses are plain r²SCAN's. ε∞ is from our DFT code, by perturbation theory on a 3×3×3 mesh, with the cells as VASP had relaxed them. The ions' part of κ is VASP's, with Born charges from a finite field at one k-point. The spectrum is VASP's, of independent electrons on a 3×3×3 mesh, with the empty bands raised by HSE06's shift. Tauc's line is fitted where α is 30,000 to 200,000 per cm, and no gap is given where it ends well below the cells' lowest transitions. The index is at 633 nm, from our DFT code's ε∞, with that spectrum's dispersion.", "check_against_measurements": {"summary": "Against measurements on dense films and bulk glasses of oxides and oxynitrides, this method's mean error, and its root-mean-square error in a change, were: density 1% low and 5% (45 cases); Young's modulus 18% low and 21% (29 cases); index 1% high and 3% (34 cases); dielectric constant κ 3% low and 37% (76 cases); Tauc gap 13% low and 23% (31 cases, and 1 with no value). Over amorphous materials of all sorts, they were 1% high and 2% for 50 bond lengths, and 1% high and 13% for 53 coordination numbers. No formation energy or thermal conductivity was compared. Those cases had ε∞ from VASP's finite field at one k-point, so the index and κ with our DFT code's ε∞ haven't been compared with measurements.", "properties": {"density": {"bar": "met", "least_change_taken_as_resolved": "12%"}, "Young's modulus": {"bar": "missed, with an error in a change of 21% (23% among films), against a bar of 11% and 64% for predicting no change", "least_change_taken_as_resolved": "26%"}, "refractive index": {"bar": "missed, with an error in a change of 4.1% among films, against a bar of 3.5% and 19% for predicting no change", "least_change_taken_as_resolved": "7%"}, "dielectric constant κ": {"bar": "missed, with an error in a change of 37% (45% among films), against a bar of 15% and 90% for predicting no change", "least_change_taken_as_resolved": "57%"}, "mean bond length": {"bar": "missed, with an error in a change of 2.7% among films, against a bar of 2% and 22% for predicting no change", "least_change_taken_as_resolved": "4%"}, "mean coordination number": {"bar": "missed, with an error in a change of 13% (15% among films), against a bar of 10% and 69% for predicting no change", "least_change_taken_as_resolved": "17%"}}}, "atoms_in_the_cell": {"O": 65, "Sn": 26, "W": 3, "Zn": 4}, "density_g_per_cm3": 6.697, "youngs_modulus_gpa": 119.18, "mean_coordination": 5.879, "mean_bond_length_angstrom": 2.047, "formation_energy_ev_per_atom": -1.783, "static_dielectric_constant": 17.35, "refractive_index": 2.141, "tauc_gap_ev": 2.885, "bulk_modulus_gpa": 101.745, "shear_modulus_gpa": 45.671, "electronic_dielectric_constant": 4.367, "hse06_gap_between_levels_at_gamma_ev": 2.593, "failures": [], "structure_from_the_learned_potential": {"cubic_cell_side_angstrom": 10.752, "positions_angstrom": {"O": [[1.206, 5.878, 9.873], [6.298, 2.686, 1.22], [8.395, 2.589, 8.314], [8.958, 2.008, 2.87], [3.55, 3.427, 1.64], [0.058, 2.443, 9.388], [7.709, 9.917, 2.538], [10.558, 1.365, 6.405], [0.141, 10.41, 3.775], [4.107, 10.337, 5.019], [5.859, 5.18, 4.946], [2.063, 8.762, 3.286], [2.692, 3.44, 9.671], [9.95, 5.449, 2.816], [9.604, 6.839, 0.601], [0.658, 3.966, 0.798], [7.123, 4.654, 7.41], [3.143, 0.646, 2.642], [2.414, 1.607, 7.741], [7.544, 6.92, 2.28], [8.873, 1.081, 0.395], [7.0, 5.855, 10.249], [5.03, 8.511, 3.34], [5.01, 1.536, 6.529], [3.457, 6.425, 4.511], [6.44, 0.634, 9.333], [5.676, 0.226, 1.25], [10.173, 8.567, 6.464], [6.62, 9.965, 6.666], [2.103, 8.25, 8.945], [1.741, 9.701, 6.244], [0.069, 4.154, 7.527], [10.602, 9.038, 1.429], [4.309, 8.383, 0.838], [7.631, 7.801, 7.877], [2.058, 9.315, 0.489], [8.709, 10.196, 8.305], [3.826, 10.174, 7.862], [7.406, 8.482, 10.572], [2.452, 1.708, 5.26], [2.065, 6.572, 1.518], [7.299, 4.444, 2.884], [0.848, 6.669, 4.967], [4.061, 5.755, 10.22], [9.057, 5.414, 5.291], [6.15, 1.074, 3.763], [8.48, 10.727, 5.097], [9.369, 8.11, 4.07], [0.522, 0.067, 9.069], [10.638, 3.545, 5.109], [10.338, 8.186, 9.278], [4.578, 5.646, 7.16], [6.977, 7.445, 5.395], [5.206, 8.329, 9.163], [1.694, 4.486, 3.526], [4.243, 3.562, 4.107], [9.12, 5.437, 8.757], [8.814, 3.881, 0.064], [1.066, 1.144, 0.796], [4.912, 5.978, 1.982], [5.52, 3.293, 9.442], [0.709, 1.99, 3.151], [8.095, 2.53, 5.495], [3.566, 0.597, 10.219], [2.663, 4.201, 6.187]], "Sn": [[6.818, 9.561, 8.74], [3.522, 7.467, 2.621], [2.579, 2.538, 3.33], [2.484, 4.835, 0.459], [8.629, 7.194, 9.575], [5.547, 7.025, 0.137], [0.664, 9.236, 7.912], [8.271, 8.883, 5.886], [5.397, 4.058, 2.445], [8.909, 3.92, 6.708], [3.546, 9.29, 9.823], [0.603, 8.709, 4.753], [8.832, 8.421, 2.062], [9.935, 1.353, 4.505], [7.545, 6.057, 4.095], [4.884, 10.415, 3.057], [10.581, 4.411, 9.703], [5.262, 1.611, 10.54], [1.219, 2.763, 6.601], [7.521, 1.018, 1.923], [6.813, 1.018, 5.694], [7.387, 4.041, 9.35], [1.832, 1.562, 9.746], [9.369, 1.022, 9.229], [0.828, 7.688, 0.092], [1.337, 10.393, 2.083]], "W": [[3.514, 0.457, 6.437], [4.094, 5.085, 5.451], [0.188, 5.175, 4.219]], "Zn": [[4.11, 4.501, 8.726], [6.45, 6.435, 7.041], [10.364, 2.381, 1.428], [8.512, 5.227, 1.411]]}}, "structure_relaxed_by_dft": {"cubic_cell_side_angstrom": 10.699, "positions_angstrom": {"O": [[1.325, 5.763, 9.83], [6.323, 2.841, 1.194], [8.413, 2.616, 8.174], [8.896, 1.981, 2.768], [3.64, 3.283, 1.75], [0.217, 2.459, 9.151], [7.532, 9.984, 2.487], [10.427, 1.284, 6.405], [10.565, 10.22, 3.721], [4.201, 10.324, 5.019], [5.806, 5.356, 4.842], [1.923, 8.693, 3.277], [3.075, 3.163, 9.858], [10.029, 5.201, 2.607], [9.566, 6.757, 0.568], [0.753, 3.825, 0.713], [7.122, 4.7, 7.289], [3.135, 0.513, 2.652], [2.391, 1.569, 7.704], [7.17, 7.097, 1.99], [8.908, 1.046, 0.235], [6.997, 5.921, 10.165], [4.968, 8.426, 3.479], [4.884, 1.611, 6.583], [3.315, 6.395, 4.587], [6.404, 0.854, 9.473], [5.558, 0.39, 1.213], [10.047, 8.473, 6.383], [6.424, 10.092, 6.852], [2.183, 8.114, 8.93], [1.715, 9.544, 6.113], [0.058, 4.205, 7.371], [10.49, 9.058, 1.286], [4.3, 8.29, 1.01], [7.491, 7.857, 7.947], [2.059, 9.201, 0.541], [8.617, 10.165, 8.172], [3.752, 10.034, 7.847], [7.732, 8.731, 10.542], [2.381, 1.62, 5.258], [2.017, 6.476, 1.579], [7.36, 4.66, 2.875], [0.783, 6.571, 4.835], [4.101, 5.708, 10.314], [9.031, 5.375, 5.101], [6.015, 1.206, 3.737], [8.273, 10.648, 5.1], [9.199, 7.757, 3.633], [0.535, 10.682, 8.94], [10.506, 3.385, 5.007], [10.372, 8.037, 9.145], [4.572, 5.697, 7.163], [7.048, 7.6, 5.44], [5.319, 8.349, 9.403], [1.714, 4.283, 3.564], [4.278, 3.492, 4.247], [9.101, 5.448, 8.684], [8.842, 3.83, 10.69], [1.047, 1.075, 0.73], [4.748, 5.82, 2.145], [5.595, 3.395, 9.311], [0.745, 1.73, 3.118], [7.989, 2.52, 5.394], [3.578, 0.498, 10.166], [2.676, 4.137, 6.238]], "Sn": [[6.738, 9.712, 8.936], [3.426, 7.418, 2.738], [2.618, 2.39, 3.365], [2.562, 4.73, 0.577], [8.598, 7.203, 9.505], [5.584, 6.875, 0.499], [0.782, 9.062, 7.814], [8.126, 9.062, 6.311], [5.481, 3.995, 2.671], [8.848, 3.932, 6.539], [3.57, 9.168, 9.888], [0.424, 8.558, 4.651], [8.648, 8.523, 1.789], [9.767, 1.29, 4.473], [7.583, 6.395, 3.966], [4.97, 10.319, 3.007], [10.58, 4.401, 9.592], [5.016, 1.876, 10.52], [1.164, 2.704, 6.573], [7.474, 1.095, 1.68], [6.63, 1.085, 5.662], [7.43, 4.085, 9.232], [1.872, 1.446, 9.685], [9.433, 1.056, 8.998], [0.844, 7.593, 0.107], [1.254, 10.342, 2.103]], "W": [[3.482, 0.4, 6.433], [4.072, 5.074, 5.476], [0.148, 5.04, 4.118]], "Zn": [[4.173, 4.586, 8.732], [6.422, 6.479, 6.955], [10.351, 2.33, 1.409], [8.494, 5.168, 1.342]]}}, "run_times": ["r²SCAN response to a field in our DFT code, 4 runs (98 to 102 atoms): 29 to 46 s each on one H100."]}